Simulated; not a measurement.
{"formula": "SrIn6Sn2", "space_group": "P-3m1", "property": "Mössbauer parameters", "of": {"nucleus": "119Sn"}, "method": {"name": "r²SCAN", "program": "dft", "known_error": "In our tests its isomer shifts missed 27 measured ones by 0.12 mm/s on average, and its splittings were typically a quarter off, and too large for tin(II)."}, "notes": ["The parameters are for atoms at rest. Velocities are for the γ ray of 23.87 keV. The splitting has the sign of eQVzz, for the excited level's tabulated quadrupole moment Q of −132 mb (Stone, IAEA, INDC(NDS)-0833, 2021).", "The isomer shift is against CaSnO₃ or SnO₂, from the density at the nucleus by a straight line that is fitted to the measured shifts of 27 sites. How well it ranks similar crystals hasn't been tested.", "Spin–orbit coupling is left out, which can move the gradients at and beside In and Sn. In our tests it moved some heavy elements' by next to nothing, and Bi's in Bi₂Se₃ by over half.", "The remaining notes are on the crystal's structure and ground state.", "r²SCAN puts grey tin, the reference for Sn, about 0.1 eV per atom too far below white tin, the metal (against the real difference in Mehl et al., arXiv:2010.07168). So a metal's formation energy can be about 0.1 eV too high for each Sn atom, as our fit to measured intermetallics also finds, with a wide scatter. That changes its energy above the hull only where elemental Sn is a competing phase."], "values": {"sites": {"Sn": {"isomer_shift_mm_per_s": 2.43, "quadrupole_splitting_mm_per_s": 0.44, "Vzz_1e21_V_per_m2": -5.26, "asymmetry": 0, "Vzz_axis": "along c (towards a neighbouring In)"}}}, "structure": {"cell": {"a": 5.389, "c": 9.906}, "sites": [["Sr", "1a", 0, 0, 0], ["In", "2c", 0, 0, 0.3486], ["In", "2d", "1/3", "2/3", 0.1918], ["In", "2d", "1/3", "2/3", 0.5115], ["Sn", "2d", "1/3", "2/3", 0.813]], "relaxed_in": "r²SCAN", "starting_structure": "a calculated one from the Alexandria database"}, "ground_state": {"method": "r²SCAN", "program": "dft", "energy_above_hull_meV_per_atom": 58, "magnetic_order": "none"}, "notes_on_the_results": {"notes": ["By Löwdin's projections, Sn's valence shell holds 1.44 s and 2.56 p electrons, of which the p orbital along the axis of Vzz holds 0.90 electrons, and the two across it 0.83 each on average. These counts move charge from anions to cations, so they compare only between sites with like neighbours, and to about 0.03 electron. In our tests an imbalance of under 0.2 electron followed the gradient poorly. In a few test crystals an s electron was worth about +3.6 mm/s of shift, and a p electron −0.4."]}, "run_times": {"this_property": ["r²SCAN single point with electric field gradients, 2 runs (9 atoms): 9 s (972 k-points) and 18 s (1,944 k-points) on 16 vCPUs (AMD EPYC).", "r²SCAN single point (9 atoms, 405 k-points): 23 s on 4 vCPUs (AMD EPYC).", "Together these used 8.7 vCPU-minutes."]}}